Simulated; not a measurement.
{"formula": "VW2B2", "space_group": "P4/mbm", "property": "optical response and colour of a metal", "method": {"name": "r²SCAN", "program": "dft", "known_error": "In our tests on 21 metals, its reflectance near 633 nm missed the measured one by 4 percentage points in the median, but by 19 to 28 in copper, TiN and AuAl₂, and in an earlier test by 38 in VN."}, "notes": ["The spectrum is that of independent particles, without local fields or spin–orbit coupling. The free electrons' damping isn't calculated, but taken as 0.1 eV. The transitions between bands are smeared by 0.1 eV, and their lifetimes, which would smooth peaks and dips, are left out.", "A reflectance is a flat surface's at normal incidence, and the colour is that of its mirror reflection in daylight. They and ε are means over polarisations. The film is free-standing and has that mean ε, and the sunlight is AM1.5G. The sphere is far smaller than the wavelength, and a value for a range is a mean over photon energy.", "The lowest plasmon is taken as the first energy at which ε₁ rises through zero with an ε₂ under 2, or under 5 if that zero is sharp."], "structure": {"cell": {"a": 5.872, "c": 3.135}, "sites": [["V", "2a", 0, 0, 0], ["W", "4h", 0.1777, 0.6777, 0.5], ["B", "4g", 0.3857, 0.8857, 0]], "relaxed_in": "r²SCAN", "starting_structure": "a calculated one from the Open Quantum Materials Database"}, "values": {"unscreened_plasma_energy_of_free_electrons_eV": 4.79, "least_unscreened_plasma_energy_over_polarisations_eV": 3.51, "polarisation_of_plasmon_and_onset": "across c", "lowest_plasmon_eV": null, "interband_onset_eV": null, "reflectance_percent": {"450 nm": 53, "550 nm": 58, "633 nm": 57, "650 nm": 58}, "permittivity_at_633_nm": {"ε1": 1.1, "ε2": 26}, "interband_ε2": {"0.5 eV": 98, "0.75 eV": 56, "1 eV": 35, "1.25 eV": 37, "1.5 eV": 30, "2 eV": 25, "3 eV": 15, "5 eV": 13}, "colour_CIELAB": {"L*": 80, "a*": -2, "b*": 4, "C*": 4}, "sunlight_absorbed_by_an_opaque_piece_percent": 39, "daylight_through_a_10_nm_film_percent": 17, "width_of_hyperbolic_range_eV": 0.0, "absorption_of_a_small_sphere_in_water_um2_per_um3": {"400 to 700 nm": 13, "700 to 1350 nm": 4.3}, "mean_interband_ε2_from_800_to_2500_nm": 48}, "ground_state": {"method": "r²SCAN", "program": "dft", "energy_above_hull_meV_per_atom": 0, "magnetic_order": "none"}, "notes_on_the_results": {"notes": ["The free electrons' plasma energy is 4.79 eV (5.3 across c and 3.5 along c). The plasmon is given for light polarised across c, where the crystal conducts best. That polarisation's ε₁ first rises through zero at 1.55 eV, but with an ε₂ of 29 that is too damped to count as a plasmon. That polarisation has no plasmon up to 24 eV.", "For light polarised across c, the ε₂ of the transitions between bands is already over 1 at 0.3 eV, the lowest energy that is looked at, so no onset is given.", "The absorption of a small sphere of it in water has no strong, clear peak between 0.5 and 5 eV, but rises to 37 μm² per μm³ by 5 eV. The sphere's plasmon needs ε₁ near −3.5 and a small ε₂.", "From 5.10 eV to 5.91 eV, ε₁ is negative for one polarisation and positive for another, and that is the widest of several such stretches. But to count as hyperbolic it has to be larger in size than ε₂ in both, and no such range is 0.05 eV wide. Within that stretch it comes nearest at 5.36 eV, where ε is −1.2 + 13i across c and 1.4 + 15i along c."]}, "run_times": {"this_property": ["r²SCAN single point with independent-particle optics (10 atoms, 576 k-points, 288-point k-mesh for the optics, 117 bands, k·p interpolation between the k-points): 77 s on 4 vCPUs (AMD EPYC)."]}}